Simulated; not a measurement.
{"formula": "Ti2Co2Au", "space_group": "P4/mbm", "property": "magnetic moments under pressure", "method": {"name": "r²SCAN, from cells of slightly less and more volume with the shape and atoms relaxed, at 0 K", "program": "dft", "known_error": "In our tests of r²SCAN on three strongly magnetic metals, the net moment's fall with pressure was within 12% of the measured one in two of them, but three times too small in YFe₂, and in 29 crystals whose d ln m/d ln V was 1 or more, another meta-GGA found no magnetic order in half, and typically differed by a factor of two in the rest."}, "notes": ["The values leave out spin–orbit coupling.", "The remaining notes are on the crystal's structure and ground state.", "r²SCAN puts the magnetic metals Cr, Fe and Co too low in energy beside many of their compounds, so one that has been made can seem unstable, most of all where that element is among its competing phases.", "r²SCAN can give a metal moments that are too large, or that the real one lacks, and can choose the wrong order."], "structure": {"cell": {"a": 6.86, "c": 2.92}, "sites": [["Ti", "4g", 0.1636, 0.6636, 0], ["Co", "4h", 0.3679, 0.8679, 0.5], ["Au", "2b", 0, 0, 0.5]], "relaxed_in": "r²SCAN", "starting_structure": "a calculated one from the Open Quantum Materials Database"}, "values": {"log_moment_slope_with_log_volume": 6.48, "hydrostatic_bulk_modulus_GPa": 161}, "ground_state": {"method": "r²SCAN", "program": "dft", "energy_above_hull_meV_per_atom": 83, "magnetic_order": "antiferromagnetic"}, "notes_on_the_results": {"notes": ["With 2% less and more volume (steps of 0.02 in ln V), and the shape and atoms relaxed, in the same magnetic order, the pressure changes by +3.39 and −3.04 GPa, which is a bulk modulus of 161 GPa. Each 1% of volume changes a by 0.27% and c by 0.46%.", "The integral of the spin density's size, which is 0.42 μB per atom, changes by −13.23% when squeezed and by +12.69% when stretched, so d ln m/d ln V is 6.48."]}, "run_times": {"this_property": ["r²SCAN relaxation in a fixed cell, 7 runs (10 atoms, 600 k-points, spin-polarised): from 26 s (1 step) to 2.0 min (4 steps) on 16 vCPUs (Intel Xeon), summing to 6.8 min."]}}